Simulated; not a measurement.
{"formula": "HgFeO3", "space_group": "P2_1/m", "property": "magnetic ground state among collinear orders", "method": {"name": "r²SCAN+U+rVV10 (U = 2.5 eV on Fe)", "program": "dft", "known_error": "On oxides and halides with a U in our tests, it told rightly whether a magnet has a net moment or is an antiferromagnet in 158 of 184, missed measured ordered moments by 0.3 μB on average, and gave an order to 10 of 11 that really have none. Its competing phases and elements may have used any of our builds. Put on one zero, their energies agreed within 0.13 meV per atom in nine of ten, but about one magnetic run in fifty ended in another state."}, "notes": ["The moments are spins alone, and a site's is that within a sphere whose radius is about 0.4 of its atom's shortest bond.", "A label such as O1 counts that element's sites, in the structure's order.", "The values with spin–orbit coupling rest on a further run, with no atom moved and the spins started along c. All the others leave it out.", "In our tests on oxides, the gap in r²SCAN with a U missed measured ones by 0.5 eV on average, and was about as often too wide as too narrow.", "With spin–orbit coupling a gap in r²SCAN+U+rVV10 is usually too narrow, so it needn't be nearer the real one than the gap without."], "caution": "Some of these results are doubtful; see the notes after them.", "values": {"magnetic_order": "antiferromagnetic", "kind_of_order_is_decided_in_this_method": true, "net_moment_μB_per_formula_unit": 0.0, "site_moments_μB": {"Hg": [0.09, -0.09], "Fe": [3.49, -3.49], "O1": [0.1, -0.1], "O2": [0.03, -0.03], "O3": [0.13, -0.13]}, "with_spin_orbit": {"sizes_of_spin_moments_μB": {"Fe": 3.5}}, "without_it_on_the_same_k_points": {"sizes_of_spin_moments_μB": {"Fe": 3.5}}, "list_of_orders": [{"order": "spins opposed in none of the Fe–Fe pairs at 2.99 Å, none at 5.47 Å and all at 5.87 Å", "energy_meV_per_magnetic_atom": -8.2}, {"order": "the ground state's order (spins opposed in all of the Fe–Fe pairs at 2.99 Å, none at 5.47 Å and all at 5.87 Å)", "energy_meV_per_magnetic_atom": -7.0}, {"order": "parallel spins", "energy_meV_per_magnetic_atom": 0}, {"order": "spins opposed in all of the Fe–Fe pairs at 2.99 Å, none at 5.47 Å and none at 5.87 Å", "energy_meV_per_magnetic_atom": 3.1}]}, "structure": {"cell": {"a": 5.465, "b": 3.455, "c": 7.552, "beta": 106.28}, "sites": [["Hg", "2e", 0.2004, 0.25, 0.3534], ["Fe", "2e", 0.373, 0.25, 0.8405], ["O", "2e", 0.0579, 0.25, 0.6724], ["O", "2e", 0.5544, 0.25, 0.6672], ["O", "2e", 0.6682, 0.25, 0.0595]], "relaxed_in": "r²SCAN+U+rVV10 (U = 2.5 eV on Fe)", "starting_structure": "a calculated one from the Alexandria database"}, "ground_state": {"method": "r²SCAN+U+rVV10", "program": "dft", "energy_above_hull_meV_per_atom": 186}, "notes_on_the_results": {"notes": ["By their coarse meshes of k-points, the list's energies can be several meV off.", "Spins are opposed in all of the Fe–Fe pairs at 2.97 Å and in none at 3.45 Å. The spins form alternating (001) layers, 2.3 to 4.9 Å apart.", "This is the lowest state found from 11 collinear starts. The list's distances and energies, per Fe, are from rougher runs with fewer k-points, on the structure relaxed from parallel spins. With the two compared states relaxed and with the full k-points, this state lies 8.5 meV per Fe below parallel spins. The order that is lowest in the list has no final run to set against this one, so the pattern of the opposed spins is in doubt. The list leaves out further states, from +48 up.", "The electrons with a U may settle in several states, and this is the lowest that a search found in this cell."]}}